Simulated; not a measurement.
{"formula": "GdMg2Ag", "space_group": "Fm-3m", "property": "plasma frequency and Fermi velocity", "method": {"name": "r²SCAN", "program": "The DFT code and BoltzTraP2 26.3.1", "known_error": "In our tests on 28 metals, its plasma frequencies missed the measured ones by 13% in the median and were mostly too high, most of all in the magnets Fe and FeSn, at 1.7 and 2.6 times the measured."}, "notes": ["BoltzTraP2 interpolated the bands from 280 irreducible k-points. The sums over the Fermi surface are at 300 K, without spin–orbit coupling, averaged over magnetic domains. The plasma frequency is Drude's, unscreened. All electrons are taken to have one mean free path λ, which isn't calculated. Correlations that make electrons heavier are left out.", "These are the figures of the magnetic order that is given, and can change much with that order.", "The remaining notes are on the crystal's structure and ground state.", "A real form can lie above another if it is made at high pressure or temperature. DFT can also misrank two forms, as r²SCAN puts rutile above anatase, and hcp Co above bcc.", "r²SCAN can choose the wrong magnetic order in a metal."], "caution": "The crystal's structure or ground state is in some doubt; see the notes after the results.", "values": {"plasma_frequency_eV": 2.81, "rms_fermi_velocity_1e5_m_per_s": 3.98, "resistivity_times_mean_free_path_1e-16_ohm_m2": 27.4}, "structure": {"cell": {"a": 7.062}, "sites": [["Gd", "4a", 0, 0, 0], ["Mg", "8c", 0.25, 0.25, 0.25], ["Ag", "4b", 0.5, 0.5, 0.5]], "relaxed_in": "r²SCAN", "starting_structure": "a calculated one from the Materials Project"}, "ground_state": {"method": "r²SCAN", "program": "dft", "energy_above_hull_meV_per_atom": 134, "magnetic_order": "antiferromagnetic"}, "notes_on_the_results": {"notes": ["On their own k-mesh, these sums have 0.42 states per eV and atom at the Fermi level.", "The remaining notes are on the crystal's structure and ground state.", "Another structure of this formula, one from Alexandria in space group Cmcm, lies 131 meV per atom below the crystal.", "In its magnetic order, a distortion strains the crystal by up to 1.4%, which is averaged out in the structure that is given."]}, "run_times": {"this_property": ["r²SCAN single point with band energies, 5 runs (8 atoms, 490 k-points, spin-polarised): from 14 s (bands at 54 k-points) to 34 s (bands at 280 k-points) on 16 vCPUs, summing to 1.8 min.", "BoltzTraP2, band interpolation and Boltzmann transport, 3 runs (8 atoms, 12 bands): from 5 s (54 irreducible k-points) to 6 s (280 irreducible k-points) on 4 vCPUs, summing to 17 s.", "Together these used 30 vCPU-minutes."]}}